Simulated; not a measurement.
{"formula": "SrHgTc2O8", "space_group": "P-3m1", "property": "electric field gradients and quadrupole couplings", "method": {"name": "r²SCAN+rVV10", "program": "dft", "known_error": "These runs use's own PAW data, which differ from the ground state's."}, "notes": ["The gradients are for atoms at rest. Vzz is the tensor's principal value of largest size. A coupling is the size of eQVzz/h, for the isotope's tabulated quadrupole moment Q (Stone, IAEA, INDC(NDS)-0833, 2021). A site's number counts its element's sites in the structure's order.", "Spin–orbit coupling is left out, which can move the gradients at and beside Hg. In our tests it moved some heavy elements' by next to nothing, and Bi's in Bi₂Se₃ by over half.", "We haven't compared a gradient at Hg with measurement, so the known error doesn't cover it.", "The remaining notes are on the crystal's structure and ground state.", "The gap in r²SCAN+rVV10 is typically 20 to 30% too narrow, by our tests."], "caution": "The crystal's structure or ground state is in some doubt; see the notes after the results.", "structure": {"cell": {"a": 6.437, "c": 7.215}, "sites": [["Sr", "1a", 0, 0, 0], ["Hg", "1b", 0, 0, 0.5], ["Tc", "2d", "1/3", "2/3", 0.2623], ["O", "2d", "1/3", "2/3", 0.4967], ["O", "6i", 0.1879, 0.8121, 0.1829]], "relaxed_in": "r²SCAN+rVV10", "starting_structure": "a calculated one from the Alexandria database"}, "values": {"sites": {"Sr": {"Vzz_1e21_V_per_m2": 2.43, "asymmetry": 0.0, "isotope": "87Sr", "quadrupole_coupling_size_MHz": 17.9, "highest_NQR_line_MHz": 2.99}, "Hg": {"Vzz_1e21_V_per_m2": 0.54, "asymmetry": 0.0, "Vzz_axis": "along c", "isotope": "201Hg", "quadrupole_coupling_size_MHz": 5.08, "highest_NQR_line_MHz": 2.54}, "Tc": {"Vzz_1e21_V_per_m2": -0.33, "asymmetry": 0.0, "isotope": "99Tc", "quadrupole_coupling_size_MHz": 1.04, "highest_NQR_line_MHz": 0.173}, "O1": {"Vzz_1e21_V_per_m2": 2.26, "asymmetry": 0.0, "isotope": "17O", "quadrupole_coupling_size_MHz": 1.4, "highest_NQR_line_MHz": 0.419}, "O2": {"Vzz_1e21_V_per_m2": 3.48, "asymmetry": 0.22, "isotope": "17O", "quadrupole_coupling_size_MHz": 2.15, "highest_NQR_line_MHz": 0.64}}}, "ground_state": {"method": "r²SCAN+rVV10", "program": "dft", "energy_above_hull_meV_per_atom": 84, "magnetic_order": "none"}, "notes_on_the_results": {"notes": ["The remaining notes are on the crystal's structure and ground state.", "The crystal's relaxation began in space group C2/m with 12 atoms in the primitive cell, and ended within 0.03 Å of the higher symmetry of space group P-3m1.", "The crystal's strongest bonds, judged by their lengths, formed layers before its relaxation, and now form a three-dimensional network."]}, "run_times": {"this_property": ["r²SCAN+rVV10 single point with electric field gradients (12 atoms, 144 k-points): 16 s on 4 vCPUs (Intel Xeon)."]}}